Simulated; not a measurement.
{"formula": "EuMnSbF", "space_group": "P4/nmm", "property": "refractive index and optical absorption", "method": {"name": "r²SCAN by independent particles, moved to HSE06's gap, without excitons, local fields, phonons or spin–orbit coupling", "program": "dft", "known_error": "In our test on PbTe, whose gap spin–orbit coupling nearly closes, this method falsely made it a solar cell of 28% efficiency."}, "notes": ["Spin–orbit coupling, which is left out, may change the gap and this spectrum.", "HSE06 can hold up moments and open a false gap in a compound that is really a metal, as many with one d electron or a mixed valence are.", "The onsets share the error of HSE06's gap. In our tests on three rock-salt chalcogenides of divalent europium, HSE06's gap was 1 to 1.5 eV narrower than the measured one, and we have no test on its other compounds.", "The remaining notes are on the crystal's structure and ground state.", "r²SCAN can make the volume of a compound of divalent Eu 5% too small.", "r²SCAN puts europium's filled 4f states too high, so the real gap may be much wider than r²SCAN's.", "With spin–orbit coupling a gap in r²SCAN is usually too narrow, so it needn't be nearer the real one than the gap without.", "r²SCAN can choose the wrong magnetic order, or give one to a crystal that really has none."], "caution": "Some of these results are doubtful; see the notes after them.", "structure": {"origin_choice": 2, "cell": {"a": 4.276, "c": 9.355}, "sites": [["Eu", "2c", 0.25, 0.25, 0.3578], ["Mn", "2a", 0.75, 0.25, 0], ["Sb", "2c", 0.25, 0.25, 0.818], ["F", "2b", 0.75, 0.25, 0.5]], "relaxed_in": "r²SCAN", "starting_structure": "a measured one from the Crystallography Open Database"}, "values": {"refractive_index_at_long_wavelengths": 2.95, "electronic_permittivity": 8.71, "refractive_index_at_589_nm": 2.89, "refractive_index_at_589_nm_by_polarisation": {"across c": 2.89, "along c": 2.9}, "birefringence_at_long_wavelengths": 0.163, "birefringence_at_589_nm": 0.24, "abbe_number": null, "onset_of_direct_absorption_at_1_per_μm_eV": 1.39, "onset_above_band_gap_eV": 0.11, "onset_of_direct_absorption_at_10_per_μm_eV": 1.59, "direct_absorption_at_589_nm_per_μm": 21, "efficiency_of_an_ideal_solar_cell_0.5_μm_thick_by_direct_absorption_percent": 29.9}, "ground_state": {"method": "r²SCAN", "program": "dft", "energy_above_hull_meV_per_atom": 0, "magnetic_order": "antiferromagnetic", "kind_of_order_is_decided_in_this_method": false}, "notes_on_the_results": {"notes": ["Spin–orbit coupling takes much of r²SCAN's gap, so this spectrum, which lacks it, may be far from the real one.", "Every transition is moved up by 1.20 eV, which makes the least direct gap 1.36 eV, as in HSE06. The band gap in HSE06 is 1.28 eV, and without phonons nothing is absorbed between the two.", "The transition across r²SCAN's least direct gap, at M, is forbidden or nearly so: its Kane energy 2|p|²/m is under 0.01 eV. The first transition at that point whose mean Kane energy is 1 eV or more lies 2.90 eV higher.", "Some polarisation reaches 1 per μm at 1.37 eV, and at 1.46 eV all of them do, a spread of 0.09 eV. By axis, it is first reached at 1.38 eV across c and 1.43 eV along c.", "Up to 8 eV, the mean ε₂, smoothed, has peaks of 5.3 at 2.0 eV, 11 at 4.0 eV and 9.9 at 6.6 eV.", "Light of 589 nm lies above the direct gap, so the index there is the real part of a complex one, which we haven't tested and which can change fast with the wavelength. The mean index doesn't rise from 656 nm to 486, where it is 3.19 and 2.97, so it has no Abbe number.", "Sunlight (AM1.5G) offers 36.5 mA/cm² above the band gap of 1.28 eV, of which a film 500 nm thick on a mirror, with no reflection at its front, absorbs 33.2 by direct transitions. With only the radiative loss of a perfect absorber with that gap, a film's efficiency would be 29.9%. That is as uncertain as the absorption near the edge.", "The shift exceeds the gap that it corrects, so the strength of the absorption near the edge is uncertain. Where that absorption is strong, the index is uncertain too, even at long wavelengths. In a magnet one shift for all transitions is crude, and those within an ion's own shell, which colour many such crystals, are missing. Its magnetic order, with its orbitals, has less symmetry than the given structure, and so adds to any difference between polarisations. Domains, or warmth, would average that part out. If p, d or f levels of Sb form a band edge, spin–orbit coupling mixes them, which can brighten a weak or forbidden transition, though not one that parity forbids, and can shrink the spread between polarisations. r²SCAN misplaces the f levels of Eu, so the transitions from or to them are unreliable.", "The order of its spins splits polarisations that the given structure makes alike, so the spread of the onsets is unsure, and the birefringence may owe something to that order.", "The remaining notes are on the crystal's structure and ground state.", "The magnetic order is undecided, since the lowest states are too close to rank with confidence.", "In its magnetic order, a distortion strains the crystal by up to 0.2%, which is averaged out in the structure that is given."]}, "run_times": {"this_property": ["HSE06 single point with band energies (8 atoms, 75 k-points, bands at 8 k-points, spin-polarised): 83 s on 16 vCPUs (AMD EPYC).", "r²SCAN single point with independent-particle optics, 2 runs (8 atoms, 216 k-points, spin-polarised): 2.8 min (1 k-point for the optics, 45 empty bands) and 19 min (67 empty bands) on 4 vCPUs (AMD EPYC).", "Together these used 1.8 vCPU-hours."]}}